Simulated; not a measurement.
{"formula": "CaV(PO4)2", "space_group": "C2/m", "property": "dielectric response", "method": {"name": "r²SCAN+U (U = 1 eV on V) finite displacements for the vibrations and the Born charges, by forces and Berry phases, and HSE06 perturbation theory for the electronic permittivity, at 0 K, in its magnetic order and averaged over that order's domains", "program": "dft", "known_error": "In our tests of this method on magnetic insulators in which HSE06 gave a value, most of them with a U, the electronic permittivity was typically 5% from the measured one (12 crystals, whose mean errors reached 10%), and the static one typically 7% (15, many measured at room temperature, whose mean errors reached 21%)."}, "notes": ["Perturbation theory here doesn't take r²SCAN with spin, so the electronic permittivity is HSE06's, on the same structure.", "The indices and the reflectance, at normal incidence, hold well below the gap and above the vibrations, and the polarisability is by Clausius and Mossotti's relation. A single permittivity is a mean over directions, and the single index and the reflectance follow from the mean electronic permittivity. The principal indices are listed lowest first, and the birefringence is their spread.", "Tensors have x along a and y in the plane of a and b, and a Born tensor is that of the atom at its site's listed position, with a row for each direction of the field. An element's sites are numbered in the structure's order.", "The listed frequencies are harmonic, at Γ and transverse, with each degenerate set given once. Stability away from Γ wasn't calculated.", "The remaining notes are on the crystal's structure and ground state.", "r²SCAN+U can choose the wrong magnetic order, or give one to a crystal that really has none.", "A U can give moments to a compound with one d electron that really has none, as it does the metal SrVO₃, and VO₂, whose ions really pair."], "caution": "Some of these results are doubtful; see the notes after them.", "structure": {"cell": {"a": 7.852, "b": 5.22, "c": 7, "beta": 92.86}, "sites": [["Ca", "2a", 0, 0, 0], ["V", "2c", 0, 0, 0.5], ["P", "4i", 0.3641, 0, 0.7261], ["O", "4i", 0.2298, 0, 0.5554], ["O", "4i", 0.2889, 0, 0.9186], ["O", "8j", 0.0266, 0.2554, 0.2953]], "relaxed_in": "r²SCAN+U (U = 1 eV on V)", "starting_structure": "a calculated one from the Open Quantum Materials Database"}, "values": {"static_permittivity": null, "electronic_permittivity": 3.38, "ionic_permittivity": null, "refractive_index": 1.84, "principal_refractive_indices": [1.765, 1.823, 1.921], "birefringence": 0.156, "reflectance_below_the_gap": 0.087, "electronic_polarisability_Å3_per_formula_unit": 15.1, "static_permittivity_tensor": null, "electronic_permittivity_tensor": [[3.66, 0, 0.12], [0, 3.32, 0], [0.12, 0, 3.14]], "born_charges_e": [{"site": "Ca", "mean": 2.61, "tensor": [[2.41, 0, 0.18], [0, 2.2, 0], [-0.38, 0, 3.23]]}, {"site": "V", "mean": 5.19, "tensor": [[6.63, 0, -1.05], [0, 5.13, 0], [1.06, 0, 3.8]]}, {"site": "P", "mean": 4.32, "tensor": [[4.71, 0, 1.29], [0, 4.79, 0], [-0.27, 0, 3.47]]}, {"site": "O1", "mean": -2.26, "tensor": [[-4.13, 0, -1.46], [0, -1.15, 0], [-1.13, 0, -1.49]]}, {"site": "O2", "mean": -1.77, "tensor": [[-1.8, 0, 0.11], [0, -1.39, 0], [0.61, 0, -2.13]]}, {"site": "O3", "mean": -2.1, "tensor": [[-1.65, -1.05, 0.25], [-0.84, -2.96, 0.79], [0.22, 0.57, -1.68]]}], "infrared_active_frequencies_cm-1": [20, 161, 170, 194, 263, 268, 306, 314, 410, 439, 485, 509, 578, 667, 909, 951, 986, 1133], "permittivity_that_each_adds": null, "other_optical_frequencies_cm-1": [151, 161, 219, 234, 296, 376, 436, 475, 518, 561, 656, 911, 971, 1021, 1199], "highest_polar_longitudinal_frequency_cm-1": 1221}, "ground_state": {"method": "r²SCAN+U", "program": "dft", "energy_above_hull_meV_per_atom": 0, "magnetic_order": "antiferromagnetic"}, "notes_on_the_results": {"notes": ["The static permittivity is too unsure to count as a result. A polar vibration, at 20 cm⁻¹, is too near zero to tell whether the crystal would distort, since for such a vibration a real frequency under 29 cm⁻¹ can't be told from an imaginary one. As calculated, the static permittivity would be 176 along b, and from 8.04 to 13.2 in the plane of a and c, with a mean of 65.8. The polar vibrations' mean frequency, weighted by what each adds and taken over inverse squares, is only roughly 21 cm⁻¹.", "The lowest optical vibration's kinetic energy is 50% O and 49% Ca, and the highest one's 58% O and 42% P.", "The structure's symmetry forbids piezoelectricity.", "For comparison, the crystal was relaxed again and calculated wholly in PBEsol, with a U of 2.4 eV on V. Its volume there is the same. Its gap on the k-mesh is then 1.55 eV. That gives a mean electronic permittivity of 3.97 and no firm static one, with the lowest vibration at 27 cm⁻¹. That relaxation, and any run in PBEsol with phonons or Berry phases, count in this record's times, but not in its values."]}, "run_times": {"this_property": ["r²SCAN+U finite-difference Γ-point phonons with their ground state (24 atoms, 54 k-points, spin-polarised): 7.2 min on 16 vCPUs (AMD EPYC).", "r²SCAN+U single point with Berry-phase polarisation, 37 runs (24 atoms, 96 k-points, spin-polarised): 18 to 42 s each on 16 vCPUs, summing to 22 min.", "HSE06 single point (24 atoms, 16 k-points, spin-polarised): 6.2 min on 16 vCPUs (AMD EPYC).", "HSE06 DFPT permittivity and Born charges with their ground state (24 atoms, 16 k-points, further k-points of its own for the field's response, spin-polarised): 5.5 min on 32 vCPUs (AMD EPYC).", "PBEsol+U single point, 5 runs (24 atoms, spin-polarised): from 6 s (24 k-points, light settings) to 98 s (160 k-points) on 4 vCPUs, summing to 2.4 min.", "PBEsol+U search for the lowest filling of the orbitals, 2 runs (24 atoms, 12 k-points, spin-polarised, light settings): 6 to 28 s each on 4 vCPUs.", "PBEsol+U relaxation (24 atoms, 45 k-points, spin-polarised, 8 steps): 29 s on 16 vCPUs (Intel Xeon).", "PBEsol+U single point with band energies, 3 runs (24 atoms, 160 k-points, spin-polarised): from 63 s (bands at 45 k-points) to 2.1 min (bands at 82 k-points) on 4 vCPUs (Intel Xeon), summing to 5.1 min.", "PBEsol+U DFPT Γ-point phonons, permittivity and Born charges with their ground state (24 atoms, 54 k-points, further k-points of its own for the field's response, spin-polarised): 1.9 min on 16 vCPUs (AMD EPYC).", "PBEsol+U DFPT Γ-point phonons with their ground state (24 atoms, 225 k-points, spin-polarised): 6.6 min on 16 vCPUs (AMD EPYC).", "Together these used 15 vCPU-hours."]}}